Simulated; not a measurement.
{"film": "amorphous In–Ga–Zn oxide (In:Ga:Zn = 5:1:3)", "defect": "an oxygen vacancy", "method": "Plane-wave PAW DFT in VASP 6.6.1, with the potentials In_d, Ga_d_GW, Zn, O and H, at 450 eV, in a periodic amorphous cell of about 72 metal atoms, made self-consistent at the one k-point (¼, ¼, ¼). Each run begins with a rough one in PBEsol, which in a charged cell gives a BRMIX warning, as it starts from neutral atoms. Every run is a single point at a structure that r²SCAN relaxed in our DFT code, in a cell that a learned potential had quenched. A defect's structure is a minimum from a search about one site. It needn't be the lowest there, nor its charge the stable one. The cell has one defect for about 100 O, and a uniform background cancels any charge. Its O are matched to the perfect film's by the least movement, which also names any vacant site, and a distance from the defect is from the nearest of that site and its H. r²SCAN and LAK are meta-GGAs, and HSE06 is a screened hybrid. A shift is a core electron's binding energy, as XPS sees it, less its element's mean in the perfect cell. An initial-state shift has no hole, and is that of the depth of r²SCAN's 1s level, for the metals too. A shift with the hole comes from the cost in total energy of taking an electron from one atom's O 1s, In 3d, Ga 2p or Zn 2p shell and out of the cell, while the valence electrons relax, without spin, and the atoms and the other core electrons are held. That cost less the 1s level's depth is set against its mean over eight O, or two atoms of that metal, drawn at random from the perfect cell, and the difference is added to the initial-state shift. A defect's cell is aligned with the perfect one on the levels of the half of the atoms that lie furthest from the defect. The atoms described are any hydroxyl's O, the nearest metal to any H on metal and, where electrons are trapped, the nearby metal or pair of metals whose spheres gain most s electrons in r²SCAN. Beside an H, those must also match the metals that hold the electrons in our DFT code. If that leaves no O or no metal, the most changed one is added, which is that within 4 Å whose 1s level the defect moves most, up or down. In, Ga and Zn count as bonded to O within 2.65, 2.35 and 2.5 Å, and to H within 2.45, 2.2 and 2.25, and H to O within 1.3.", "film's_making": "The film is modelled by 6 cubic, periodic and stoichiometric cells of 168 atoms, with no surface and no hydrogen of their own. A learned potential cooled each from a melt, at 10 K/ps from 1,900 to 700 K, at no pressure. 2 more of this film's cells were dropped for beginning to crystallise. r²SCAN relaxed the cells to zero pressure, though a cube keeps a shear stress of about 1 GPa, and aged them: it put a vacancy (neutral, and +2) or a proton at each O, or a hydride beside each metal atom, relaxed, undid that and relaxed again, and kept any form that was over 0.04 eV lower with no O–O or metal–metal bond. A wider search can still find lower ones. A sputtered or ALD film isn't made so, and its structure may differ.", "known_errors": "An initial-state shift can have the wrong sign beside a defect: in our first 450 or so defects, r²SCAN's hole added 0.4 to 1.0 eV at a hydroxyl, and took 0.3 to 1.0 eV from a metal with trapped electrons, 0.2 ± 0.1 from a hydride's metal and 0.1 ± 0.2 from an O beside a vacancy. Beside a charged defect that was alone, with no free carriers, the shifts would be roughly 0.2 eV higher for each positive charge and lower for each negative one, which can be 100% of them, and that isn't added. The few drawn atoms leave the zero of the shifts with a hole unsure by about 0.04 eV, or 8% of a shift of 0.5 eV. In five defects' cells, a cutoff of 600 eV or four k-points moved r²SCAN's shifts by at most 0.01 eV, or 2% of their mean size. Between gases, such shifts were within about 5% of those of PySCF with all electrons, though each metal had only two or three gases. No larger cell was tried, and no second code has repeated a film.", "lab_check": "Against hydroxyls' measured O 1s shifts in eight crystalline hydroxides and oxyhydroxides, r²SCAN's were 14% (0.16 eV) off on average, mostly too small, which passes our bar of 25%. LAK's and HSE06's were 12% off. In amorphous InGaZnO₄, ZnGa₂O₄ and ZnAl₂O₄, seven separations of O 1s from a metal's line, less the same in that metal's own oxide, were 92% (0.23 eV) off in r²SCAN, which misses that bar, though the sources themselves scatter by 0.1 to 0.3 eV. The shifts of metal–metal bonds in GaSe and InSe had the right sign and were 33% too small, but are too few for a test. No shift at a vacancy or a hydride was checked.", "series": "XPS shifts: oxygen vacancies in amorphous In–Ga–Zn oxide (In:Ga:Zn = 5:1:3)", "cell": {"name": "cell 5, site 89", "atoms_with_no_defect": "In40 Ga8 Zn24 O96", "side_Å": 12.97, "film's_density_g/cm³": 6.31}, "charge": "0", "metals_about_the_vacant_site_in_the_perfect_film": "In2Zn2", "atoms_within_4_Å_of_the_defect_or_described_below,_by_their_numbers_in_this_cell,_xyz_in_Å": "the vacant site: 0.00 0.00 0.00; Zn 66: -0.12 1.33 -0.79; Zn 58: -0.90 -1.21 -0.85; In 5: -0.50 -0.15 1.95; In 23: 1.91 -1.33 0.20; O 92: 0.14 -2.50 0.27; O 163: 1.48 -0.92 2.31; O 108: 1.94 1.63 1.77; O 116: 0.04 1.45 -2.79; O 147: 1.41 2.69 -0.90; O 148: -1.69 2.61 -0.64; O 154: -2.20 -1.45 1.79; O 129: 3.17 0.25 -0.45; O 162: -2.01 1.40 2.16; Ga 40: 2.72 1.94 0.16; O 80: -0.54 -2.05 -2.64; O 103: -2.83 -1.66 -1.10; Ga 44: -2.90 1.90 0.58; O 150: 2.48 -2.05 -1.82; In 18: -0.40 -0.27 -3.88; Zn 52: -2.09 2.19 -2.58", "about_this_form": ["This form is a minimum in r²SCAN, but not in HSE06. Relaxing it in HSE06 in our DFT code led to another structure, with a move of 0.5 Å. All values here, HSE06's included, are at r²SCAN's structure."], "atoms": [{"line": "O 1s of atom 92", "is": "the most changed O within 4 Å", "neighbours_(and_how_many_O_each_metal_has)": "Zn at 1.99 Å (3 O), In at 2.13 Å (5 O), In at 2.25 Å (6 O), In at 2.41 Å (5 O)", "from_the_defect_Å": 2.51, "in_the_perfect_film": "Zn at 2.00 Å (4 O), In at 2.18 Å (6 O), In at 2.22 Å (6 O), In at 2.25 Å (5 O)", "moved_from_there_Å": 0.21, "initial-state_shift_in_r²SCAN_eV": -0.21, "of_which_the_change_from_the_perfect_film_eV": 0.26, "shift_with_the_hole_eV": {"r²SCAN": -0.55, "LAK": -0.58, "HSE06": -0.57}}, {"line": "Zn 2p of atom 66", "is": "a metal with a share of the trapped electrons", "neighbours": "O at 2.01, 2.03 and 2.04 Å; nearest metal Zn at 2.66 Å", "from_the_defect_Å": 1.55, "in_the_perfect_film": "O at 1.91, 1.96, 1.96 and 1.98 Å; nearest metal Zn at 2.73 Å", "moved_from_there_Å": 0.37, "s_electrons_gained_in_r²SCAN": 0.05, "initial-state_shift_in_r²SCAN_eV": 1.27, "of_which_the_change_from_the_perfect_film_eV": 1.0, "shift_with_the_hole_eV": {"r²SCAN": 0.48, "LAK": 0.47, "HSE06": 0.48}}], "other_atoms_within_4_Å": {"columns": "the atom (and its neighbours), its distance from the defect in Å, its initial-state shift in r²SCAN, and the change in that from the perfect film, in eV", "rows": ["Zn 58 (3 O, was 4 O) 1.73 0.99 0.78", "In 5 (4 O, was 5 O) 2.02 0.72 0.40", "In 23 (5 O, was 6 O) 2.34 0.43 0.30", "O 163 (In4) 2.89 0.38 0.12", "O 108 (In2Ga) 3.09 0.17 0.02", "O 116 (In2Zn2) 3.14 -0.01 0.08", "O 147 (InGaZn2) 3.17 0.77 -0.06", "O 148 (GaZn3) 3.18 0.44 -0.19", "O 154 (In4) 3.19 0.07 0.04", "O 129 (InGaZn2) 3.21 0.73 0.11", "O 162 (In2GaZn, was InGaZn) 3.27 0.51 0.03", "Ga 40 (4 O) 3.34 0.20 -0.01", "O 80 (In3Zn) 3.38 -0.01 0.07", "O 103 (In2Zn2) 3.46 -0.17 0.00", "Ga 44 (4 O) 3.51 -0.07 -0.02", "O 150 (In2Zn2) 3.69 0.30 0.08", "In 18 (5 O) 3.91 -0.20 0.00", "Zn 52 (5 O) 3.98 -0.12 -0.05"]}, "initial-state_shifts_in_r²SCAN_of_the_cell's_95_O": {"mean_change_from_the_perfect_film_of_the_12_within_4_Å_eV": 0.05, "greatest_eV": {"here": 1.02, "at_the_same_sites_in_the_perfect_film": 0.98}, "number_over_+0.8_eV": {"here": 1, "at_the_same_sites_in_the_perfect_film": 2}}, "mean_seconds_for_one_hole_on_16_vCPUs,_with_the_last_two_starting_from_r²SCAN's_orbitals": {"the start in PBEsol": 188, "r²SCAN": 334, "LAK": 397, "HSE06": 2050}, "run_times": ["r²SCAN ground state, with core levels and field gradients, in VASP, 2 runs (167 to 168 atoms): 733 to 848 s each on 16 vCPUs (AMD EPYC, Intel Xeon).", "single points with a core hole in r²SCAN, then LAK, then HSE06, in VASP, 2 runs (167 atoms): 2,796 to 3,144 s each on 16 vCPUs (AMD EPYC, Intel Xeon).", "LAK ground state, with core levels and field gradients, in VASP (167 atoms): 728 s on 16 vCPUs (AMD EPYC).", "HSE06 ground state, with core levels and field gradients, in VASP (167 atoms): 3,551 s on 16 vCPUs (Intel Xeon)."]}